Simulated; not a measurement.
{"formula": "CdCl2·2H2O", "space_group": "C2/m", "property": "orbital make-up of the electronic states", "method": {"name": "r²SCAN+rVV10, with Löwdin's projections of the states", "program": "our DFT code", "known_error": "In our tests on 61 crystals, our DFT code and VASP agreed within 0.05 eV on a centre and 1 point on a share nine times in ten, but another choice of orbitals often changes a share by 10 to 60% of itself, and typically moves a centre by 0.1 eV, or by 0.3 for an early metal's d and 0.7 for a metal's p."}, "notes": ["Our DFT code projects the states on free atoms' orbitals, made orthogonal by Löwdin's method, and our own script averages over energy, so counts and shares are approximate.", "A shell's centre is the mean energy of the middle 80% of its filled states, over all its element's atoms, and its marks are the means around their 10% and 90% points. Its count includes its share of the bonds, so a formally empty shell has one too.", "What a shell has below the lowest energy that is counted, as in the 2s bands of N, O and F, is left out, so its count can be short.", "In our tests against measurement (in arXiv:1505.05245 and arXiv:2007.11150), r²SCAN put the d states of Zn and Cd 1.6 to 3.2 eV too high.", "Energies are from the valence-band top, and states are counted down to −12 eV, or −17 for Cd 4d. A shell may have gaps between its marks, so its centre is a mean and needn't be a level. Weight in a distant band can pull a mark far out, and the centre too.", "The shares of the highest filled and the lowest empty state are means over any states that are degenerate with them. Those within 0.3 eV can differ, since a flatter band nearby can outweigh that state.", "The remaining notes are on the crystal's structure and ground state.", "The gap in r²SCAN+rVV10 is typically 20 to 30% too narrow, by our tests."], "caution": "Some of these results are doubtful; see the notes after them.", "values": {"filled_shells": {"Cd 4d": {"electrons_per_atom": 10.0, "centre_eV": -6.14, "lower_mark_eV": -6.8, "upper_mark_eV": -4.8}, "O 2p": {"electrons_per_atom": 5.1, "centre_eV": -3.78, "lower_mark_eV": -7.3, "upper_mark_eV": -0.9}, "H 1s": {"electrons_per_atom": 0.3, "centre_eV": -6.77, "lower_mark_eV": -7.4, "upper_mark_eV": -3.2}, "Cl 3p": {"electrons_per_atom": 5.7, "centre_eV": -1.21, "lower_mark_eV": -3.0, "upper_mark_eV": -0.4}}, "shares_within_0.3_eV_of_the_valence_band_top_percent": {"Cl 3p": 89, "Cd 4d": 7, "O 2p": 3, "the rest": 1}, "shares_within_0.3_eV_of_the_conduction_band_bottom_percent": {"H 1s": 19, "Cl 3p": 7, "O 2p": 1, "the rest": 73}, "shares_of_the_highest_filled_state_percent": {"Cl 3p": 90, "Cd 4d": 7, "O 2p": 3}, "shares_of_the_lowest_empty_state_percent": {"H 1s": 20, "Cl 3p": 6, "the rest": 74}}, "structure": {"cell": {"a": 7.264, "b": 9.011, "c": 3.762, "beta": 97.33}, "sites": [["Cd", "2a", 0, 0, 0], ["O", "4g", 0, 0.2523, 0], ["H", "8j", 0.0805, 0.3165, 0.159], ["Cl", "4i", 0.2526, 0, 0.5566]], "relaxed_in": "r²SCAN+rVV10", "starting_structure": "a calculated one from the Open Quantum Materials Database"}, "ground_state": {"method": "r²SCAN+rVV10", "program": "our DFT code", "energy_above_hull_meV_per_atom": 8, "magnetic_order": "none"}, "notes_on_the_results": {"notes": ["The rest of the states lies in shells that aren't named, such as most elements' outer s, or in no orbital, as between the atoms. At the conduction-band bottom it is so large that the named shells are a poor description. Most metals' empty p shells aren't projected on, so their neighbours' counts and shares take in part of that weight."]}, "run_times": {"this_property": ["Our DFT code, r²SCAN+rVV10 single point with density of states (9 atoms, 175 k-points, 1,500-point k-mesh for the density of states): 23 s on 16 vCPUs (Intel Xeon)."]}}